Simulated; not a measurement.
{"formula": "InHf4S8", "space_group": "R-3m", "property": "optical response and colour of a metal", "method": {"name": "r²SCAN+rVV10", "program": "dft", "known_error": "In our tests on 21 metals, its reflectance near 633 nm missed the measured one by 4 percentage points in the median, but by 19 to 28 in copper, TiN and AuAl₂, and in an earlier test by 38 in VN."}, "notes": ["The spectrum is that of independent particles, without local fields or spin–orbit coupling. The free electrons' damping isn't calculated, but taken as 0.1 eV. The transitions between bands are smeared by 0.1 eV, and their lifetimes, which would smooth peaks and dips, are left out.", "A reflectance is a flat surface's at normal incidence, and the colour is that of its mirror reflection in daylight. They and ε are means over polarisations. The film is free-standing and has that mean ε, and the sunlight is AM1.5G. The sphere is far smaller than the wavelength, and a value for a range is a mean over photon energy.", "The lowest plasmon is taken as the first energy at which ε₁ rises through zero with an ε₂ under 2, or under 5 if that zero is sharp. The strongest peak of energy loss can lie far higher."], "values": {"unscreened_plasma_energy_of_free_electrons_eV": 2.12, "least_unscreened_plasma_energy_over_polarisations_eV": 0.52, "polarisation_of_plasmon_and_onset": "across c", "lowest_plasmon_eV": 1.0, "interband_onset_eV": null, "width_of_clear_window_above_plasmon_eV": 0.97, "reflectance_percent": {"450 nm": 34, "550 nm": 25, "633 nm": 23, "650 nm": 23}, "permittivity_at_633_nm": {"ε1": 7.6, "ε2": 2.0}, "interband_ε2": {"0.5 eV": 2.8, "0.75 eV": 0.48, "1 eV": 0.5, "1.25 eV": 0.77, "1.5 eV": 1.1, "2 eV": 2.0, "3 eV": 13, "5 eV": 4.2}, "colour_CIELAB": {"L*": 57, "a*": 2, "b*": -13, "C*": 13}, "sunlight_absorbed_by_an_opaque_piece_percent": 72, "daylight_through_a_10_nm_film_percent": 70, "width_of_hyperbolic_range_eV": 0.59, "absorption_of_a_small_sphere_in_water_um2_per_um3": {"400 to 700 nm": 5.6, "700 to 1350 nm": 3.0}, "mean_interband_ε2_from_800_to_2500_nm": 0.86}, "structure": {"cell": {"a": 7.199, "c": 22.08}, "sites": [["In", "3a", 0, 0, 0], ["Hf", "3b", 0, 0, 0.5], ["Hf", "9d", 0.5, 0, 0.5], ["S", "6c", 0, 0, 0.2328], ["S", "18h", 0.1665, 0.8335, 0.5672]], "relaxed_in": "r²SCAN+rVV10", "starting_structure": "a calculated one from the Alexandria database"}, "ground_state": {"method": "r²SCAN+rVV10", "program": "dft", "energy_above_hull_meV_per_atom": 40, "magnetic_order": "none"}, "notes_on_the_results": {"notes": ["The free electrons' plasma energy is 2.12 eV (2.6 across c and 0.5 along c). The plasmon is given for light polarised across c, where the crystal conducts best. With the transitions between bands, the lowest plasmon lies at 1.00 eV, where that polarisation's ε₁ rises through zero and ε₂, with the free electrons' part, is 0.97. By axis, the lowest plasmons are: 1.00 eV across c and none under 8 eV (a zero at 7.17 eV is too damped) along c.", "Up to 8 eV, the mean ε₂ of the transitions between bands has local peaks of 13 at 3.0 eV and 8.1 at 6.2 eV. For light polarised across c, the ε₂ of the transitions between bands is already over 1 at 0.3 eV, the lowest energy that is looked at, so no onset is given. But it falls under 1 higher up. Counting only energies below 5 eV, it stays there longest from 0.65 eV, and that stretch ends at 1.98 eV. It stays under 1 from the plasmon up to 1.98 eV, which is a clear window of 0.97 eV.", "At 633 nm, depending on the polarisation, it reflects 22% across c and 25% along c, a contrast of 3 points.", "Between 0.5 and 5 eV, a small sphere of it in water absorbs with its most prominent peak at 0.85 eV, where its cross-section for each volume is 44 μm² per μm³ and ε is −3.5 + 1.4i for the polarisation that absorbs most. The sphere's plasmon needs ε₁ near −3.5 and a small ε₂.", "From 0.35 eV to 0.94 eV the crystal is hyperbolic: ε₁ is negative for one polarisation and positive for another, and in both larger in size than ε₂. The loss matters least at 0.68 eV, where ε is −11 + 2.8i across c and 6.8 + 0.69i along c. Its lower end is set by the positive ε₁, and just beyond it ε is 3.8 + 4.0i along c. Its upper end is set by the negative ε₁, and just beyond it ε is −1.0 + 1.1i across c."]}, "run_times": {"this_property": ["r²SCAN+rVV10 single point with independent-particle optics (13 atoms, 200 k-points, 197 bands, k·p interpolation between the k-points): 1.9 min on 4 vCPUs (AMD EPYC)."]}}